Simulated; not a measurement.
{"formula": "LiSr2Al(CN2)4", "space_group": "C2/c", "property": "relaxed structure and formation energy", "method": {"name": "r²SCAN", "program": "dft", "known_error": "On compounds other than oxides and halides in our tests, it missed measured formation enthalpies by 0.06 eV per atom and volumes by 1.6% on average. Its competing phases and elements may have used any of our builds. Put on one zero, their energies agreed within 0.13 meV per atom in nine of ten, but about one magnetic run in fifty ended in another state."}, "notes": ["A learned potential took the relaxation's first steps, and DFT finished it. No distortion of lower symmetry was looked for, except any that an order of spins or orbitals brings, so the crystal may be unstable against one.", "The hull is built from a list of measured and predicted phases of these elements, in the same method. Most of those were relaxed by a learned potential and then loosely by DFT, which in a few left the potential's cell as it was.", "A label such as Sr1 counts that element's sites, in the structure's order.", "Our list of phases has no other structure of this formula, so none was compared.", "The gap in r²SCAN is typically 20 to 30% too narrow, by our tests."], "caution": "Some of these results are doubtful; see the notes after them.", "structure": {"cell": {"a": 7.242, "b": 19.869, "c": 7.246, "beta": 119.51}, "sites": [["Li", "4e", 0, 0.1315, 0.25], ["Sr", "4e", 0, 0.6262, 0.25], ["Sr", "4e", 0, 0.8745, 0.25], ["Al", "4e", 0, 0.3669, 0.25], ["C", "8f", 0.1253, 0.2511, 0.1241], ["C", "8f", 0.233, 0.4774, 0.4813], ["N", "8f", 0.1203, 0.3136, 0.1287], ["N", "8f", 0.134, 0.1907, 0.1157], ["N", "8f", 0.219, 0.4145, 0.4678], ["N", "8f", 0.2514, 0.4626, -0.0009]], "relaxed_in": "r²SCAN", "before_relaxation": {"source": "a calculated one from the Materials Cloud three-dimensional crystals database, as copied in the data set Massive Atomic Diversity", "space_group": "C2/c", "cell": {"a": 7.193, "b": 19.845, "c": 7.191, "beta": 119.57}, "sites": [["Li", "4e", 0, 0.131, 0.25], ["Sr", "4e", 0, 0.6264, 0.25], ["Sr", "4e", 0, 0.8739, 0.25], ["Al", "4e", 0, 0.3675, 0.25], ["C", "8f", 0.1262, 0.2509, 0.1238], ["C", "8f", 0.2332, 0.4782, 0.4844], ["N", "8f", 0.1215, 0.3138, 0.1282], ["N", "8f", 0.1349, 0.1901, 0.1155], ["N", "8f", 0.2211, 0.4149, 0.471], ["N", "8f", 0.2499, 0.4614, 0.0022]]}}, "values": {"formation_energy_eV_per_atom": -0.811, "energy_above_hull_meV_per_atom": 7, "cohesive_energy_eV_per_atom": 5.66, "band_gap_eV": 4.0, "density_g_per_cm3": 2.7, "volume_Å3_per_atom": 14.18, "magnetic_order": "none", "dimensions_of_bonding": 3, "is_polar": false, "nearest_neighbours_Å": {"C–N": 1.2, "Al–N": 1.85, "Li–N": 2.05, "Sr–N": 2.53}, "neighbours": {"Li": "4 N (2 at 2.05 and 2 at 2.25 Å) [LiN₄, with angles of 103, 104, 110 and 132°]", "Sr1 and Sr2": "8 N (6 at 2.53 to 2.72 and 2 at 3.23 to 3.25 Å)", "Al": "4 N at 1.85 Å [AlN₄ tetrahedron, angles 107 to 119°]", "C1 and C2": "2 N at 1.20 to 1.25 Å (178° apart)", "N1": "1 C at 1.24 Å, 1 Al at 1.85 Å (C–N–Al 128°) and 2 Sr at 2.71 and 2.72 Å", "N2": "1 C at 1.20 Å, 1 Li at 2.05 Å and 2 Sr at 2.66 and 2.67 Å", "N3": "1 C at 1.25 Å, 1 Al at 1.85 Å (C–N–Al 125°), 1 Li at 2.25 Å and 2 Sr at 3.23 and 3.25 Å", "N4": "1 C at 1.20 Å and 2 Sr at 2.53 and 2.54 Å"}, "shortest_distances_of_other_pairs_Å": {"Sr–C": 3.41, "Li–Sr": 3.62, "Sr–Al": 3.62, "Sr–Sr": 3.65, "Li–Al": 3.65}, "lowest_mixture_of_other_formulas": [{"formula": "SrCN2", "space_group": "Pnma", "share_of_atoms": 0.5, "formation_energy_eV_per_atom": -0.982, "structure_is_from": "the Materials Project"}, {"formula": "LiAl(CN2)2", "space_group": "Pbcn", "share_of_atoms": 0.5, "formation_energy_eV_per_atom": -0.654, "structure_is_from": "the Materials Project"}], "energy_above_that_mixture_meV_per_atom": 7}, "notes_on_the_results": {"notes": ["In a separate calculation of its elastic constants at 0 K, a strain lowered the structure's energy, so it came out mechanically unstable. These values are for it undistorted.", "Through its 4 N, Li shares edges with 4 Sr, and corners with 2 Al. Through its 8 N, each Sr shares faces with 2 Sr, edges with 2 Li and 2 Al, and corners with 2 Sr. Through its 4 N, Al shares edges with 4 Sr, and corners with 2 Li. That count leaves out C.", "The formation energy is relative to bcc Li, fcc Sr (ferromagnetic in r²SCAN, unlike the real metal; the moments lower that metal by about 8 meV per Sr atom), fcc Al, graphite and N₂ molecules.", "No moments survive from a start with parallel spins.", "Whether the band gap is direct is left open, since the calculated cell is nearly 2 copies of a smaller one, whose bands it folds together."]}, "run_times": {"relaxation_and_ground_state": ["The learned potential PET-MAD, first guess at the structure, which DFT may not use (32 atoms): 23 s on 4 vCPUs (AMD EPYC).", "r²SCAN single point, 2 runs (32 atoms): 13 s (90 k-points) and 19 s (24 k-points, spin-polarised) on 16 vCPUs.", "r²SCAN relaxation (32 atoms, 24 k-points, 6 steps): 14 s on 16 vCPUs (AMD EPYC).", "r²SCAN single point with band energies, 3 runs (32 atoms, 24 k-points): from 8 s (bands at 10 k-points) to 21 s (bands at 68 k-points) on 16 vCPUs (AMD EPYC), summing to 38 s.", "Together these used 24 vCPU-minutes."]}}